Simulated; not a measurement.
{"film": "amorphous Si₄O₅N₂", "guest": "Ag", "charge": "+1", "method": "Plane-wave PAW DFT in our DFT code, at Γ, in fixed periodic cells with one added atom of the guest. Many starts were proposed by a learned potential, and r²SCAN found every structure here, with a cutoff of 330 eV, coarse grids and a held total spin. Energies are single points at those structures, with a free spin and the program's search for lower electronic states, in r²SCAN, r²SCAN+rVV10 and PBEsol at 570 eV, and in HSE06 and DD-PBE0 at 510 eV. (The cutoffs are smooth, and the program's warnings quote their upper ends, 10% higher.) Another method may prefer another site, spin or path than r²SCAN's. DD-PBE0 is PBE0 with 1/ε∞ of exact exchange, here 0.39. A full shell with a wide gap was tested for a magnetic state only in r²SCAN. There is no spin–orbit coupling, and no thermal or zero-point term. A cell's highest filled and lowest empty Kohn–Sham levels are given where they lie at the guest, shifted for its images, which can put them outside the gap.", "cells": "The film is modelled by 6 periodic cells, with no surface, which were chosen from 32 for a low energy, a wide gap and few dangling bonds. First learned NEP potentials quenched them from the melt at a median rate of about 4 K/ps and a chosen density, with springs against gas molecules, and the learned PET-MAD-S 1.6 annealed those. r²SCAN, in an earlier build of our DFT code, then aged each by keeping whichever of over 100 local disturbances lowered it, and r²SCAN+rVV10 relaxed it to zero stress. This record uses 2 of them.", "check_against_measurements": "This film and charge haven't been checked. In the method's main check, which it missed, singly charged ions' barriers in SiO₂ and As₂Se₃ were about a quarter too low. Six looser comparisons were from 56% too low to 31% too high, and four disputed or doubtful measurements were missed by factors of 2 to 9.", "known_errors": "Cells' barriers scatter by a median 21% of their mean. A missed chain leaves a barrier too high, and a missed site too low. Searched twice as hard from another seed, 11 barriers under 2.8 eV moved by a mean of 7% (37% at worst). Higher ones are usually too high: 11 moved by a mean of 12% (39% at worst), mostly downwards. The RPA, at r²SCAN's structures, differed from 113 full shells' barriers by a mean of 4%, and VASP's r²SCAN from 14 barriers by 1%. In cells four times as large, 9 barriers at charge +1 moved by a mean of 1.4%, and 3 other saddles weren't found again. Real films have rarer and deeper traps, and other defects, than a few small cells do.", "film_alone": {"atoms_in_a_cell": {"N": 20, "O": 50, "Si": 40}, "density_g_per_cm3": 2.5, "r²SCAN_permittivity_at_Γ_as_a_median_of_three_cells": {"static": 4.71, "optical": 2.55}, "gap_at_Γ_eV": {"r²SCAN": 4.7, "r²SCAN+rVV10": 4.6, "PBEsol": 4.09, "HSE06": 5.65, "DD-PBE0": 7.7}}, "definitions": "A cell's barrier is the highest top on the lowest chain of hops found that takes the guest from its lowest site to a site at least 10 Å away, and counts from the lowest site. The search, in r²SCAN, pulled the guest from the low sites in many directions, ran elastic bands between some of them, converged the saddles that mattered, and relaxed to both sides of each. The other methods were run only at the first site and r²SCAN's one or two highest tops, so they can miss their own highest. It's that atom's own barrier, with no field and no other defect. The charge is the whole cell's, and the barrier has no correction for its images. The film's strain energy is that of its atoms as they stand, with the guest taken away, over the untouched film. Its lasting change compares the last site with the first, each emptied and relaxed. Two of the film's atoms count as bonded up to 0.33 Å over their covalent radii's sum, unless both are Si, Ge, B or P and they share two or more N, O or C neighbours. A bond is listed as broken or made only if their distance also changes by over 0.5 Å, and a metal's contacts with metals, Si or Ge aren't listed.", "this_charge's_mean_energy_over_the_stablest_at_mid-gap_eV": {"r²SCAN": 0.1, "HSE06": 0.0}, "mean_barrier_eV": {"r²SCAN": 0.94, "r²SCAN+rVV10": 0.98, "PBEsol": 1.05, "HSE06": 0.9, "DD-PBE0": 0.9}, "methods_spread_percent_of_r²SCAN's": 16, "methods_agree_on_the_cells'_order": true, "rates": {"about": "log₁₀ of the rate a second of such a move, from each method's mean barrier, with an assumed prefactor of 10¹³ a second, no field, and the film and the charge unchanged. An error of 0.2 eV is 1.5 powers of ten at 400 °C.", "100 °C": {"r²SCAN": 0.3, "r²SCAN+rVV10": -0.2, "PBEsol": -1.2, "HSE06": 0.8, "DD-PBE0": 0.8, "r²SCAN's_slowest_and_fastest_cells": [-2.2, 2.8]}, "400 °C": {"r²SCAN": 6.0, "r²SCAN+rVV10": 5.7, "PBEsol": 5.1, "HSE06": 6.3, "DD-PBE0": 6.3, "r²SCAN's_slowest_and_fastest_cells": [4.6, 7.4]}}, "by_cell": {"cell 1": {"search": "218 pulls and 8 bands met 22 sites and 10 converged saddles, in 4,739 force calls, of which the last 3,634 gained little or nothing.", "barrier_eV": {"r²SCAN": 1.13, "r²SCAN+rVV10": 1.17, "PBEsol": 1.26, "HSE06": 1.1, "DD-PBE0": 1.09, "RPA on r²SCAN's orbitals, at Γ only, with a screening cutoff of 400 eV": 1.11}, "r²SCAN": {"lowest_site": {"film's_bonds_changed": "none", "neighbours_Å": "N 2.24, N 2.44, O 2.70", "guest's_Bader_charge_e": 0.64, "cell's_moment_μB": 0, "lowest_empty_level": {"over_the_film's_valence_edge_eV": 3.57, "share_on_the_guest": 0.4}, "film's_strain_energy_eV": 0.32, "atoms_within_3.6_Å_of_the_guest_xyz": "N -0.86 -1.53 1.39; N -0.70 1.11 -2.05; O -2.26 1.47 0.01; N 0.44 -1.75 -2.17; Si -0.26 -0.38 -2.95; O 0.37 -0.02 3.05; Si -2.38 1.37 -1.62; Si -1.69 -2.85 0.61; Si -0.35 -1.45 3.07; Si -2.50 -1.14 2.09; O 2.71 1.79 1.41"}, "highest_top": {"distance_from_the_lowest_site_Å": 7.9, "film's_bonds_changed_since_then": "none", "neighbours_Å": "O 2.30, O 2.60", "guest's_Bader_charge_e": 0.79, "cell's_moment_μB": 0, "lowest_empty_level": {"over_the_film's_valence_edge_eV": 2.42, "share_on_the_guest": 0.6}, "film's_strain_energy_eV": 0.31, "atoms_within_3.6_Å_of_the_guest_xyz": "O 1.44 -0.68 1.66; O -2.53 -0.44 -0.41; O -1.04 -2.54 0.28; O -0.92 -1.64 -2.12; Si -1.96 -1.91 -0.88; O 2.38 1.57 0.64; Si 2.69 0.41 1.76; O 1.68 -1.43 -2.56"}, "hops": [{"top_eV": 1.09, "neighbours_at_the_top_Å": "O 2.51", "next_site_eV": 0.94, "neighbours_there_Å": "O 2.51, O 2.54, O 2.57, O 2.61", "guest_moves_Å": 7.1, "film's_largest_move_Å": 0.1, "lesser_sites_passed": 1}, {"top_eV": 1.13, "neighbours_at_the_top_Å": "O 2.30, O 2.60", "next_site_eV": 0.75, "neighbours_there_Å": "N 2.38, O 2.41, O 2.42, O 2.64", "guest_moves_Å": 4.6, "film's_largest_move_Å": 0.1, "lesser_sites_passed": 1}], "film's_bonds_changed_at_the_end": "none", "lasting_change_in_the_film_eV": 0.0}}, "cell 2": {"search": "158 pulls and 7 bands met 25 sites and 9 converged saddles, in 4,699 force calls, of which the last 3,668 gained little or nothing.", "barrier_eV": {"r²SCAN": 0.75, "r²SCAN+rVV10": 0.79, "PBEsol": 0.83, "HSE06": 0.69, "DD-PBE0": 0.72}, "r²SCAN": {"lowest_site": {"film's_bonds_changed": "none", "neighbours_Å": "N 2.26, O 2.31, O 2.50", "guest's_Bader_charge_e": 0.69, "cell's_moment_μB": 0, "film's_strain_energy_eV": 0.35, "atoms_within_3.6_Å_of_the_guest_xyz": "N 1.07 -1.96 -0.34; O -0.02 1.07 2.05; O -2.32 0.52 -0.75; Si 1.32 -1.50 -2.00; O -0.07 -1.42 2.49; O -0.12 -1.05 -2.67; O 2.28 1.80 -0.20; O -0.01 3.00 0.34; Si -0.70 2.53 1.75; O -2.52 -1.97 -0.22; Si -0.07 0.00 3.28; O 2.62 -0.52 -1.92; Si -3.33 -0.59 -0.11; O -1.15 1.30 -2.91; Si 2.47 -2.24 0.74; Si -2.38 1.63 -1.95; O 2.60 -1.25 1.99; O -2.26 2.21 1.70"}, "highest_top": {"distance_from_the_lowest_site_Å": 10.5, "film's_bonds_changed_since_then": "none", "neighbours_Å": "O 2.48, O 2.51, O 2.67", "guest's_Bader_charge_e": 0.76, "cell's_moment_μB": 0, "lowest_empty_level": {"over_the_film's_valence_edge_eV": 2.06, "share_on_the_guest": 0.53}, "film's_strain_energy_eV": 0.31, "atoms_within_3.6_Å_of_the_guest_xyz": "O 1.42 1.56 -1.31; O -0.07 -2.07 -1.42; O -0.85 0.98 -2.33; N 0.89 -2.48 1.22; Si -0.22 -2.94 -0.03; O 1.35 -0.30 2.64; O 2.69 1.04 0.84; O -1.70 2.46 -0.41; Si 0.61 1.48 -2.71; Si 2.19 2.32 -0.06; Si 0.54 -1.72 2.71; O -1.76 -2.82 0.36; Si -2.18 1.82 -1.87; O -1.00 -1.33 3.02; N 0.95 3.32 0.65; O -3.15 0.59 -1.48"}, "hops": [{"top_eV": 0.62, "neighbours_at_the_top_Å": "O 2.27, O 2.33, O 2.59, O 2.62, O 2.67, Si 2.79", "next_site_eV": 0.01, "neighbours_there_Å": "N 2.46, O 2.58, O 2.58, O 2.70", "guest_moves_Å": 4.1, "film's_largest_move_Å": 0.1}, {"top_eV": 0.32, "neighbours_at_the_top_Å": "O 2.28, N 2.56, N 2.63, Si 2.75", "next_site_eV": 0.06, "neighbours_there_Å": "N 2.35, O 2.47", "guest_moves_Å": 3.0, "film's_largest_move_Å": 0.1}, {"top_eV": 0.75, "neighbours_at_the_top_Å": "O 2.48, O 2.51, O 2.67", "next_site_eV": 0.26, "neighbours_there_Å": "N 2.36, O 2.40, O 2.41", "guest_moves_Å": 6.6, "film's_largest_move_Å": 0.2}], "film's_bonds_changed_at_the_end": "none", "lasting_change_in_the_film_eV": 0.0}}}, "run_times": ["further relaxations at one charge, in r²SCAN at the searches' cutoff, in our DFT code, 2 runs (111 atoms): 58 to 75 s each on one H100.", "a stretch of the search for hops, in r²SCAN at the searches' cutoff, in our DFT code, 2 runs (111 atoms): 517 to 604 s each on one H100.", "bands that could complete a lower chain, in r²SCAN at the searches' cutoff, in our DFT code (111 atoms): 12 s on one H100.", "single points in r²SCAN, with the search for lower states, in our DFT code, 4 runs (110 to 111 atoms): 122 to 469 s each on 8 vCPUs (AMD EPYC 9755).", "single points in r²SCAN, then r²SCAN+rVV10, then PBEsol, with the search for lower states, in our DFT code, 6 runs (111 atoms): 100 to 141 s each on 8 vCPUs (AMD EPYC 9755).", "single points in HSE06, then DD-PBE0, with the search for lower states, in our DFT code, 6 runs (111 atoms): 15 to 39 s each on one H100.", "relaxations of the film with the guest taken out, in r²SCAN at the searches' cutoff, in our DFT code, 2 runs (110 atoms): 148 to 153 s each on 4 vCPUs (AMD EPYC 9755).", "single point with r²SCAN, then the RPA, in our DFT code, 3 runs (111 atoms): 43 to 52 s each on one H100."]}